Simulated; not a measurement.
{"formula": "AgSb(PO4)2", "space_group": "P-3", "property": "lattice thermal conductivity", "of": {"temperature_K": 300}, "method": {"name": "harmonic phonons by finite displacements in r²SCAN", "program": "Our DFT code for the forces and phonopy 4.13 for the interpolation, with our own scripts for the force constants and sums", "known_error": "In our tests of r²SCAN, 11 of 136 crystals with a measured structure had an imaginary mode, and in 7 crystals whose lowest mode was at 20i to 73i cm⁻¹, VASP's lay within 9 cm⁻¹ of it."}, "notes": ["The values leave out spin–orbit coupling.", "The remaining notes are on the crystal's structure and ground state.", "r²SCAN puts Cu's and Ag's filled d levels too high, so such a compound's gap is typically 0.8 to 1.5 eV too narrow, and can close.", "With spin–orbit coupling a gap in r²SCAN is usually too narrow, so it needn't be nearer the real one than the gap without."], "structure": {"cell": {"a": 4.737, "c": 7.79}, "sites": [["Ag", "1a", 0, 0, 0], ["Sb", "1b", 0, 0, 0.5], ["P", "2d", "1/3", "2/3", 0.2721], ["O", "2d", "1/3", "2/3", 0.0821], ["O", "6g", 0.0422, 0.3488, 0.348]], "relaxed_in": "r²SCAN", "starting_structure": "a calculated one from the Alexandria database"}, "values": {"conductivity_W_per_m_K": null}, "ground_state": {"method": "r²SCAN", "program": "our DFT code", "energy_above_hull_meV_per_atom": 28, "magnetic_order": "none"}, "notes_on_the_results": {"notes": ["No conductivity was calculated, since the Boltzmann equation needs every phonon to be real.", "There are imaginary modes at 4 of the 4 wavevectors that were calculated. The lowest calculated mode is 44i cm⁻¹ at Γ. It has 72% of its kinetic energy on Ag and 14% on O, and moves the atoms mostly perpendicular to c. Ag moves furthest. So the crystal would distort at 0 K, unless zero-point motion prevents it. Heat can make such a structure stable, which harmonic phonons can't show. The interpolation between the waves goes down to 76i cm⁻¹, which may be its own error."]}, "run_times": {"this_property": ["Our DFT code, r²SCAN single point, 15 runs (12 atoms, 144 k-points): 12 to 27 s each on 4 vCPUs (AMD EPYC), summing to 5.8 min.", "Our DFT code, r²SCAN single point, 45 runs (24 atoms, 72 k-points): 9 to 17 s each on 16 vCPUs (AMD EPYC), summing to 11 min.", "Our DFT code, r²SCAN DFPT permittivity and Born charges with their ground state (12 atoms, 150 k-points, further k-points of its own for the field's response): 12 s on 16 vCPUs (AMD EPYC).", "phonopy, phonon spectrum and thermal properties from given force constants (12 atoms): 15 s on 4 vCPUs (Intel Xeon).", "phonopy, phonon density of states from given force constants (12 atoms): 7 s on 4 vCPUs (Intel Xeon).", "Together these used 3.3 vCPU-hours."]}}